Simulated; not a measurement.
{"formula": "AgSeF5", "space_group": "Cc", "property": "effective masses", "method": {"name": "r²SCAN without spin–orbit coupling or phonons, as the bare bands' conductivity masses, averaged over each edge's carriers at 300 K", "program": "The DFT code and BoltzTraP2 26.3.1", "known_error": "We have no test on bands as narrow as its holes', whose masses depend strongly on the functional, and whose real carriers often hop as small polarons, while in our tests the electrons' masses of 12 semiconductors were 8% off HSE06's."}, "notes": ["A carrier's mass is the harmonic mean over directions.", "The distance to the next band is the least at one k-point, among the states within 0.1 eV of the edge.", "Values are capped at 50 mₑ. A heavier mass is only rough, and the interpolation's noise can make it far too light.", "Coordinates of k are in the reciprocal axes of the conventional cell.", "The remaining notes are on the crystal's structure and ground state.", "r²SCAN puts Cu's and Ag's filled d levels too high, so such a compound's gap is typically 1 to 2 eV too narrow, and can close."], "caution": "The crystal's structure or ground state is in some doubt; see the notes after the results.", "structure": {"cell": {"a": 7.794, "b": 6.174, "c": 8.667, "beta": 104.75}, "sites": [["Ag", "4a", 0, 0.0406, 0], ["Se", "4a", 0.0019, 0.4643, 0.7516], ["F", "4a", 0.1029, 0.4163, 0.5998], ["F", "4a", 0.0905, 0.2582, 0.2556], ["F", "4a", 0.2174, 0.3666, 0.8802], ["F", "4a", 0.3134, -0.05, 0.082], ["F", "4a", 0.4385, 0.3338, 0.222]], "relaxed_in": "r²SCAN", "starting_structure": "a calculated one from the Alexandria database"}, "values": {"electron_mass_mₑ": 1.4, "electron_masses_by_direction_mₑ": {"at 7° from the normal to the ab plane": 1.2, "along b": 1.5, "at 7° from a": 1.6}, "electron_density_of_states_mass_mₑ": 2.3, "effective_density_of_conduction_states_at_300_K_per_cm3": 8.7e+19, "conduction_bottom_at": "zone-boundary point k = (0.5, 0.5, 0)", "distance_to_the_next_conduction_band_eV": 0.3, "hole_mass_mₑ": 11, "hole_masses_by_direction_mₑ": {"at 6° from the normal to the ab plane": 5.5, "at 6° from a": 15, "along b": "over 50"}, "hole_density_of_states_mass_mₑ": 17, "effective_density_of_valence_states_at_300_K_per_cm3": 1.8e+21, "valence_top_at": "zone-boundary point k = (0.5, 0.5, 0)", "distance_to_the_next_valence_band_eV": 0.0}, "ground_state": {"method": "r²SCAN", "program": "dft", "energy_above_hull_meV_per_atom": 9, "magnetic_order": "none"}, "notes_on_the_results": {"notes": ["Holes, whose edge lies at the zone-boundary point k = (0.5, 0.5, 0): 5.50 mₑ at 6° from the normal to the ab plane, 15.2 at 6° from a and 74 along b, with a harmonic mean of 11.5. Their density-of-states mass, with all bands and valleys, is 17.0 mₑ. At the edge's own wavevector, the next band lies 0.25 eV lower. Among the states within 0.1 eV of the edge, that vertical distance falls to zero.", "The remaining notes are on the crystal's structure and ground state.", "The crystal's relaxation moved far from the starting structure.", "The crystal lies 9 meV per atom above another structure of this formula, one built by analogy with a form of TlTeF₅, in space group Pnma."]}, "run_times": {"this_property": ["r²SCAN single point with band energies, 5 runs (14 atoms, 48 k-points): from 11 s (bands at 86 k-points) to 21 s (bands at 320 k-points) on 16 vCPUs (AMD EPYC), summing to 87 s.", "BoltzTraP2, band interpolation and Boltzmann transport (14 atoms, 6 bands, 531 irreducible k-points): 11 s on 4 vCPUs (AMD EPYC).", "Together these used 24 vCPU-minutes."]}}